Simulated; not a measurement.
{"formula": "LaS", "space_group": "Fm-3m", "property": "the optical frequencies, with the atoms that move in each", "method": {"name": "lattice dynamics at Γ, starting from the crystal as relaxed in LDA", "program": "our DFT code", "run_in": "LDA", "as_run": ["Our DFT code calculated the vibrations at Γ by perturbation theory in LDA, for the relaxed crystal."], "in_general": "The harmonic frequencies at the zone centre of the primitive cell are calculated in the ground state's own method and magnetic order, for a metal or an insulator. They leave out the longitudinal shift, anharmonicity and the rest of the zone, so they can't show that a crystal is stable. Against 15 or more crystals' measurements, r²SCAN's and HSE06's highest frequency was typically 2 or 3% off, more if soft. Our DFT code gives the force constants, or VASP the forces on displaced atoms, from which our own scripts take them. The scripts impose the crystal's symmetry and the acoustic sum rule, and find the modes."}, "notes": ["Our DFT code calculated the vibrations at Γ by perturbation theory in LDA, for the relaxed crystal."], "values": {"lowest_optical_vibration_at_Γ_in_cm⁻¹": 275, "highest_vibration_at_Γ_without_the_longitudinal_shift_in_cm⁻¹": 275}, "structure": {"cell": {"a": 5.768}, "sites": [["La", "4a", 0, 0, 0], ["S", "4b", 0.5, 0.5, 0.5]], "relaxed_in": "LDA", "starting_structure": "a measured one from the Crystallography Open Database"}, "notes_on_the_results": {"notes": ["Optical vibrations at Γ in cm⁻¹: 275 (×3). Its kinetic energy is 81% S and 19% La.", "Each element's frequency in cm⁻¹, if one of its atoms moved in every primitive cell, all in step, with the other atoms held, as a root mean square over sites and directions: La 119 and S 248. The root mean square of all the frequencies at Γ, with the three acoustic ones as zero, is 195 cm⁻¹."]}, "run_times": {"this_calculation": ["Our DFT code, LDA DFPT Γ-point phonons with their ground state (2 atoms, 16×16×16 k-mesh): 17 s on 4 vCPUs (Intel Xeon)."]}}